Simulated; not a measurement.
{"step": "N2H4* + Cl* → NH2NH* + HCl*", "face": "Rh(111)", "about": "Part of a network of reactions for the thermal atomic layer deposition of Rh on itself. The slab was cut from the crystal at rev-vdW-DF2's lattice (a = 3.811 Å), and is 6.6 Å thick, with its lowest 50% of atoms held. In rev-vdW-DF2's tests of this slab with Cl, CO and an adatom, a finer k-mesh than the energies' moved an energy of adsorption by up to 0.01 eV (0.6%), a wider cell (where the site was the same) by 0.04 eV (2.1%), and more held layers by 0.06 eV (3.0%), where the percentages are of those energies' mean size. The clean slab has no moment in rev-vdW-DF2, but r²SCAN+rVV10 has a magnetic state that is 3 meV an atom lower, which isn't used.", "method": "Plane-wave PAW DFT in our DFT code. rev-vdW-DF2 made the structures and vibrations, from starts that learned potentials proposed, and r²SCAN+rVV10, optB88-vdW and RPBE are single points on those structures. optB88-vdW is close kin to rev-vdW-DF2, so their agreement shows little, and RPBE has no dispersion, so it binds large fragments too weakly. A star marks what is adsorbed. Each fragment is alone in its cell on a clean face, where a film that grows is crowded and rough. Energies are electronic, with no zero-point energy unless they say so. The slab is Rh64, with its lowest 32 atoms held, in a cell of 1.01 nm² by 22.5 Å, with a dipole correction. Its k-mesh is 2×2 shifted for structures and 3×3 shifted for energies, which are extrapolated from a Gaussian smearing of 0.2 eV. Each energy had a search for lower electronic states. rev-vdW-DF2's also tested for a magnet, and the other methods have spin only where it found one. Wavenumbers are with the slab held still, so by the reduced mass the stretch of a bond to one of its atoms is too low, by up to about half where that atom is much the lighter. Reactants and products are each at their lowest found, and apart, from runs that aren't among those timed here. Atoms count as bonded within 1.22 times the sum of their covalent radii plus 0.1 Å, and hollows of different stacking aren't told apart.", "search": "The learned potential PET-MAD began 18 scans and 40 guesses with the bonds half made, and refined the lowest, which it also tried at 24 other places. Another learned potential climbed from 32 copies of the lowest tops. DFT tried 3 of the lowest paths, and a lower one may exist. Moves between sites and conformers are taken to be faster than the step. One calculator jumped between all these structures, which is the likely cause of any warning on its trajectory's energy.", "known_errors": ["Against 15 barriers of small molecules on Ru, Rh, Ir and NiAl, derived from measurements (three are those of functionals that match molecular beams, one of them RPBE), the mean absolute error was 0.41 eV (46% of the mean size) in rev-vdW-DF2, 0.50 (55%) in r²SCAN+rVV10, 0.35 (39%) in optB88-vdW and 0.16 (18%) in RPBE. On average rev-vdW-DF2 put the 7 from the gas 0.56 eV (77%) too low, the 5 splittings on the surface 0.29 eV (31%) too low and the 3 recombinations 0.28 eV (22%) too high. In rev-vdW-DF2, 29 differences between them of over 0.2 eV (0.87 on average) were 58% off, and 86% had the right sign. So rev-vdW-DF2 missed our pass mark (0.2 eV and 25%, with differences under 50% off and 85% right in sign). RPBE met it. Trends between faces are barely tested. No measured case had a halogen, a precursor or a large ligand, or was on Mo or a silicide.", "A random 162 steps were searched again on PET-MAD alone, about three times as hard and from another seed. In rev-vdW-DF2 its top was over 0.1 eV lower (about 14% of a typical barrier) in 24, and that much higher in 11. Only 10 of the lower ones were converged saddles that lead to the products, and those were at most 0.5 eV lower.", "As a test of the program alone, VASP made r²SCAN+rVV10 single points on the same structures for 1099 steps of smaller fragments without spin. Its barriers differed from our DFT code's by a mean 0.004 eV (0.6% of their mean size), and by at most 0.03."], "outcome": "The top is a saddle that was converged on DFT's forces, with a negative curvature along its mode. DFT relaxations from its two sides gave the structures before and after it. Those could stop at 0.05 eV/Å, so either may be a shelf and no true minimum.", "top_above_the_reactants_eV": {"rev-vdW-DF2": 1.49, "r²SCAN+rVV10": 1.63, "optB88-vdW": 1.42, "RPBE": 1.22, "range": "0.41 eV, 28% of their mean size (0.21 eV without RPBE)"}, "reaction_energy_eV": {"rev-vdW-DF2": 1.12, "r²SCAN+rVV10": 1.23, "optB88-vdW": 1.09, "RPBE": 1.0, "range": "0.23 eV, 21% of their mean size (0.14 eV without RPBE)", "signs": "agree"}, "rates": {"about": "By transition-state theory, at kT/h over the highest in free energy of the top and the two sides, with no tunnelling, diffusion or count of equivalent paths. Where two fragments meet, a constant is per site, and is to be multiplied by both coverages. The adsorbate's atoms vibrate harmonically on a rigid slab, with imaginary modes and those under 50 cm⁻¹ raised to that, which understates the entropy of what is loosely bound.", "°C": [200, 300, 400], "forward": {"rev-vdW-DF2_zero_point_change_to_the_top_eV": -0.16, "rev-vdW-DF2_prefactor_over_the_top_at_300_°C_per_s": "7.6e+12", "log10_rate_constant_per_s": {"rev-vdW-DF2": [-1.4, 1.1, 2.9], "r²SCAN+rVV10": [-2.8, -0.1, 1.9], "optB88-vdW": [-0.6, 1.8, 3.5], "RPBE": [1.5, 3.5, 4.9], "range": [4.3, 3.6, 3.0], "range_without_RPBE": [2.2, 1.9, 1.6]}}, "backward": {"rev-vdW-DF2_zero_point_change_to_the_top_eV": -0.01, "rev-vdW-DF2_prefactor_over_the_top_at_300_°C_per_s": "6.6e+11", "log10_rate_constant_per_s": {"rev-vdW-DF2": [8.0, 8.6, 9.1], "r²SCAN+rVV10": [7.7, 8.4, 8.9], "optB88-vdW": [8.4, 9.0, 9.4], "RPBE": [9.6, 10.0, 10.2], "range": [1.9, 1.6, 1.3], "range_without_RPBE": [0.7, 0.6, 0.5]}}}, "in_rev-vdW-DF2": {"apart": {"N2H4*": "N to 1 Rh (×2)", "Cl*": "Cl to 3 Rh", "HCl*": "Cl to 1 Rh", "NH2NH*": "N to 2 Rh; N to 1 Rh"}, "along_the_path": {"before": {"eV_against_the_top_on_the_structures_mesh": -1.56, "parting_N1–H2_Å": 1.03, "forming_H2–Cl7_Å": 2.46, "bonded": "N to 1 Rh (×2); Cl to 3 Rh"}, "top": {"eV_against_the_top_on_the_structures_mesh": 0.0, "parting_N1–H2_Å": 1.63, "forming_H2–Cl7_Å": 1.4, "bonded": "N to 1 Rh (×2)"}, "after": {"eV_against_the_top_on_the_structures_mesh": -0.56, "parting_N1–H2_Å": 3.52, "forming_H2–Cl7_Å": 1.38, "bonded": "N to 2 Rh; N to 1 Rh"}}, "at_the_top": {"bonds_to_the_slab_Å": {"N1–Rh(s)": [2.09], "N4–Rh(s)": [2.11]}, "own_bonds_Å": {"N1–H3": 1.03, "N1–N4": 1.45, "N4–H5": 1.03, "N4–H6": 1.03, "H2–Cl7": 1.4}, "bader_charge_e": -0.27, "bader_charges_e": {"N1": -0.66, "H2": 0.35, "H3": 0.37, "N4": -0.66, "H5": 0.4, "H6": 0.39, "Cl7": -0.46}, "work_function_eV": {"clean": 5.43, "with_it": 4.87}, "d_band_centre_of_the_bonded_atoms_when_clean_eV": -1.77, "largest_move_of_a_slab_atom_Å": 0.1, "wavenumbers_cm-1": "183i 29 40 169 195 232 309 410 580 633 863 874 896 1058 1183 1289 1515 1590 3242 3275 3351", "structure_Å": "N1 0.00 0.00 1.88; H2 -1.08 1.06 2.49; H3 -0.07 -0.70 2.64; N4 1.18 0.82 2.07; H5 0.94 1.66 2.61; H6 1.95 0.30 2.52; Cl7 -1.61 2.13 3.20; Rh(s) 0.25 -1.05 0.09; Rh(s) 1.66 1.26 0.06"}}, "run_times": ["a search for a fragment's poses with the learned potential PET-MAD (70 atoms): 148 s on 16 vCPUs (AMD EPYC).", "a search for a step's saddles with the learned potential PET-MAD (71 atoms): 2,843 s on 16 vCPUs (AMD EPYC).", "rev-vdW-DF2 search for a saddle and its ends in our DFT code, with the learned potential PET-MAD choosing the steps, 2 runs (71 atoms): 645 to 1,125 s each on 16 vCPUs (AMD EPYC).", "rev-vdW-DF2 relaxation of a slab in our DFT code (64 atoms): 27 s on 16 vCPUs (AMD EPYC).", "rev-vdW-DF2 single point on a slab in our DFT code, with a search for lower electronic states, 3 runs (64 to 71 atoms): 21 to 331 s each on 16 vCPUs (AMD EPYC).", "r²SCAN+rVV10 single point on a slab in our DFT code, with a search for lower electronic states, 2 runs (64 to 71 atoms): 103 to 105 s each on 16 vCPUs (AMD EPYC).", "optB88-vdW single point on a slab in our DFT code, with a search for lower electronic states, 2 runs (64 to 71 atoms): 43 to 59 s each on 16 vCPUs (AMD EPYC).", "RPBE single point on a slab in our DFT code, with a search for lower electronic states, 2 runs (64 to 71 atoms): 26 to 49 s each on 16 vCPUs (AMD EPYC).", "searches for saddles and their ends with a learned potential, and not DFT (71 atoms): 20 s on one shared H100.", "rev-vdW-DF2 force constants of an adsorbate by finite differences in our DFT code, 2 runs (71 atoms): 285 to 350 s each on 16 vCPUs (AMD EPYC)."]}